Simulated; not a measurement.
{"formula": "Ca2Pd3Ge2", "space_group": "Pmma", "property": "optical response and colour of a metal", "method": {"name": "r²SCAN", "program": "dft", "known_error": "In our tests on 21 metals, its reflectance near 633 nm missed the measured one by 4 percentage points in the median, but by 19 to 28 in copper, TiN and AuAl₂, and in an earlier test by 38 in VN."}, "notes": ["The spectrum is that of independent particles, without local fields or spin–orbit coupling. The free electrons' damping isn't calculated, but taken as 0.1 eV. The transitions between bands are smeared by 0.1 eV, and their lifetimes, which would smooth peaks and dips, are left out.", "A reflectance is a flat surface's at normal incidence, and the colour is that of its mirror reflection in daylight. They and ε are means over polarisations. The film is free-standing and has that mean ε, and the sunlight is AM1.5G. The sphere is far smaller than the wavelength, and a value for a range is a mean over photon energy.", "The lowest plasmon is taken as the first energy at which ε₁ rises through zero with an ε₂ under 2, or under 5 if that zero is sharp. The strongest peak of energy loss can lie far higher. Over 8 eV ε₁ often grazes zero, so the plasmon can be many eV wide, and another zero could have counted. Its energy hasn't been tested against measurement."], "values": {"unscreened_plasma_energy_of_free_electrons_eV": 3.19, "least_unscreened_plasma_energy_over_polarisations_eV": 1.6, "polarisation_of_plasmon_and_onset": "along b", "lowest_plasmon_eV": 12.37, "interband_onset_eV": null, "reflectance_percent": {"450 nm": 46, "550 nm": 56, "633 nm": 64, "650 nm": 64}, "permittivity_at_633_nm": {"ε1": -8.5, "ε2": 15}, "interband_ε2": {"0.5 eV": 53, "0.75 eV": 39, "1 eV": 26, "1.25 eV": 19, "1.5 eV": 29, "2 eV": 14, "3 eV": 7.0, "5 eV": 5.4}, "plasmonic_quality_−ε1/ε2_at_633_nm": 0.58, "colour_CIELAB": {"L*": 80, "a*": 2, "b*": 11, "C*": 12}, "sunlight_absorbed_by_an_opaque_piece_percent": 41, "daylight_through_a_10_nm_film_percent": 37, "width_of_hyperbolic_range_eV": 0.0, "absorption_of_a_small_sphere_in_water_um2_per_um3": {"400 to 700 nm": 28, "700 to 1350 nm": 4.4}, "mean_interband_ε2_from_800_to_2500_nm": 31}, "structure": {"cell": {"a": 9.622, "b": 4.204, "c": 7.073}, "sites": [["Ca", "2a", 0, 0, 0], ["Ca", "2f", 0.25, 0.5, 0.3542], ["Pd", "2e", 0.25, 0, 0.7125], ["Pd", "4j", 0.0617, 0.5, 0.6774], ["Ge", "2c", 0, 0, 0.5], ["Ge", "2f", 0.25, 0.5, 0.9259]], "relaxed_in": "r²SCAN", "starting_structure": "a guess, made by putting other elements into another crystal's structure, and relaxing or resizing it with learned potentials"}, "ground_state": {"method": "r²SCAN", "program": "dft", "energy_above_hull_meV_per_atom": 73, "magnetic_order": "none"}, "notes_on_the_results": {"notes": ["The free electrons' plasma energy is 3.19 eV (2.9 along a, 4.4 along b and 1.6 along c). The plasmon is given for light polarised along b, where the crystal conducts best. That polarisation's ε₁ first rises through zero at 3.45 eV, but with an ε₂ of 5.1 that is too damped to count as a plasmon. The lowest zero that is sharp, or has little loss, is the plasmon at 12.37 eV.", "Up to 8 eV, the mean ε₂ of the transitions between bands has a local peak of 31 at 1.6 eV. For light polarised along b, the ε₂ of the transitions between bands is already over 1 at 0.3 eV, the lowest energy that is looked at, so no onset is given. A clear window, in which it stays under 1 just above the plasmon, is looked for only where the plasmon lies under 5 eV.", "At 633 nm, depending on the polarisation, it reflects 62% along a, 65% along b and 63% along c, a contrast of 3 points.", "The absorption of a small sphere of it in water has no strong, clear peak between 0.5 and 5 eV, but rises to 77 μm² per μm³ by 5 eV. The sphere's plasmon needs ε₁ near −3.5 and a small ε₂.", "From 5.30 eV to 8 eV, the highest that is looked at, ε₁ is negative for one polarisation and positive for another, and that is the widest of several such stretches. But to count as hyperbolic it has to be larger in size than ε₂ in both, and no such range is 0.05 eV wide. Within that stretch it comes nearest at 6.38 eV, where ε is 0.70 + 3.5i along a, −0.72 + 3.6i along b and −0.03 + 4.6i along c."]}, "run_times": {"this_property": ["r²SCAN single point with independent-particle optics (14 atoms, 216 k-points, 108-point k-mesh for the optics, 236 bands, k·p interpolation between the k-points): 5.3 min on 4 vCPUs (Intel Xeon)."]}}